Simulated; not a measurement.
{"formula": "PbTe", "space_group": "Fm-3m", "property": "spontaneous polarisation and its reversal", "method": {"name": "the symmetry of the structure as r²SCAN+rVV10 relaxed it, within 0.03 Å", "program": "dft", "known_error": "A shallow polar well can be lost in this method, as that of SbSI, a real ferroelectric, was in our tests."}, "notes": ["The values leave out spin–orbit coupling.", "The remaining notes are on the crystal's structure and ground state.", "The ground state's two gaps alone don't show whether spin–orbit coupling has inverted the bands.", "Without spin–orbit coupling, the gap in r²SCAN+rVV10 of a compound of Pb, Bi or Po can be far wider than the real one, as it is in PbTe and Bi₂Te₃.", "With spin–orbit coupling a gap in r²SCAN+rVV10 is usually too narrow, unless the bands are inverted, so it needn't be nearer the real one than the gap without."], "caution": "The crystal's structure or ground state is in some doubt; see the notes after the results.", "values": {"spontaneous_polarisation_μC_per_cm2": 0}, "structure": {"cell": {"a": 6.49}, "sites": [["Pb", "4a", 0, 0, 0], ["Te", "4b", 0.5, 0.5, 0.5]], "relaxed_in": "r²SCAN+rVV10", "starting_structure": "a guess, made by putting other elements into a known structure and scaling its cell"}, "ground_state": {"method": "r²SCAN+rVV10", "program": "dft", "energy_above_hull_meV_per_atom": 0, "magnetic_order": "none"}, "notes_on_the_results": {"notes": ["The polar starting structure relaxes into one that isn't polar, and so has nothing to reverse.", "The remaining notes are on the crystal's structure and ground state.", "The crystal's relaxation began in space group R3m with 2 atoms in the primitive cell, and ended within 0.03 Å of the higher symmetry of space group Fm-3m.", "The crystal's strongest bonds, judged by their lengths, formed layers before its relaxation, and now form a three-dimensional network."]}}